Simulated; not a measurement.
{"formula": "Y5MgAg4", "space_group": "P4/mmm", "property": "phonon-limited electrical resistivity", "method": {"name": "Harmonic phonons and their coupling to the electrons by linear response in r²SCAN, without spin–orbit coupling, and then the Boltzmann equation, whose result our own script scales to the converged plasma energy", "program": "dft", "known_error": "In our tests it gave 0.35 to 1.6 times the measured resistivities of 37 compounds, and typically 0.85 times."}, "notes": ["The mesh of phonons stands for a supercell 15 Å wide. The electrons' smearing of 0.4 eV, with which the phonons were calculated, can hide a weak charge-density wave. For the sums over the Fermi surface, the phonons and their coupling were interpolated onto a much denser mesh.", "The resistivity that is given without an axis is the inverse of the conductivity's mean over directions, the mean free path is a mean too, and the plasma energy a root mean square.", "In our tests on 20 superconductors, λ in r²SCAN was typically 1.5 times the value inferred from experiment."], "caution": "Some of these results are doubtful; see the notes after them.", "values": {"resistivity_300K_microohm_cm": 30, "resistivity_by_axis_300K_microohm_cm": {"a": 27, "c": 35}, "resistivity_rise_300K_percent_per_K": 0.35, "resistivity_77K_microohm_cm": 6.0, "resistivity_of_8nm_wire_along_best_of_three_axes_300K_microohm_cm": 37, "current_weighted_mean_free_path_300K_nm": 5.2, "drude_lifetime_300K_fs": 9.6, "electronic_thermal_conductivity_by_wiedemann_franz_300K_W_per_m_K": 25, "plasma_energy_eV": 4.2, "plasma_energy_by_axis_eV": {"a": 4.3, "c": 3.8}, "root_mean_square_fermi_speed_1e6_m_per_s": 0.48, "states_of_both_spins_at_fermi_level_per_eV_per_atom": 0.7, "electron_phonon_coupling_lambda": 0.39, "transport_electron_phonon_coupling": 0.44, "phonon_energy_below_which_half_of_the_transport_coupling_lies_meV": 8.6, "phonon_energy_below_which_half_of_the_resistivity_at_77K_lies_meV": 7.3}, "structure": {"cell": {"a": 3.642, "c": 18.529}, "sites": [["Y", "1a", 0, 0, 0], ["Y", "2g", 0, 0, 0.1953], ["Y", "2g", 0, 0, 0.3892], ["Mg", "1d", 0.5, 0.5, 0.5], ["Ag", "2h", 0.5, 0.5, 0.0971], ["Ag", "2h", 0.5, 0.5, 0.2951]], "relaxed_in": "r²SCAN", "starting_structure": "a calculated one from the Alexandria database"}, "ground_state": {"method": "r²SCAN", "program": "dft", "energy_above_hull_meV_per_atom": 6, "magnetic_order": "none"}, "notes_on_the_results": {"notes": ["In μΩ cm, the resistivity is 1207 times the transport coupling, λ_tr, over the square of the plasma energy in eV, times 0.98 for how fully 300 K excites the phonons, and times 0.98 for the rest: the current favours the states that scatter least, and the bands change within kT of the Fermi level. The rise with temperature and the value at 77 K are by Ziman's formula, which at 77 K lay 10 to 80% above the full Boltzmann equation in our tests.", "The wire is a square one along a, the best of three directions at right angles, whose walls scatter every electron diffusely. Wires in other directions may differ: in our two tests on cubic metals, they gave up to 7% more in NiAl, and about twice as much in ReO₃.", "The mean free path isn't scaled to the converged plasma energy, and its convergence with the mesh for the Fermi surface wasn't checked. With an eighth of the points on the mesh for the Fermi surface, the resistivity comes out within 1%, and the wire's differs by 1%. The full mesh's density of states is within 3% of the converged one. The phonons' own mesh wasn't refined. At q = (0, 0, 0.5), q = (0.5, 0, 0.5) and q = (0.5, 0.5, 0.5) in the reciprocal axes of the cell that is given, where a distortion would double the primitive cell, the phonons are merely interpolated, so an instability there could be missed."]}, "run_times": {"this_property": ["r²SCAN single point, 2 runs (10 atoms): 9 s (50 k-points) and 24 s (392 k-points) on 4 vCPUs (Intel Xeon).", "r²SCAN relaxation (10 atoms, 144 k-points, 2 steps): 41 s on 4 vCPUs (Intel Xeon).", "r²SCAN DFPT electron–phonon coupling with its ground state, Boltzmann resistivity and Eliashberg equations (10 atoms, 128 k-points, 16-point q-mesh, 3,456-point fine k- and q-mesh): 25 min on 60 vCPUs (Intel Xeon).", "Together these used 25 vCPU-hours."]}}